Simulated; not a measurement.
{"material": "amorphous SiO₂/largely crystalline HfO₂ with an oxide layer of Mo", "family": "dipole layers between amorphous silica and largely crystalline hafnia", "design": {"dopant": "Mo", "codopant": null, "share": 50}, "added_cations_1e14_per_cm2": {"Mo": 7.26}, "method": "Learned potentials made this structure. NEP89 quenched the two films, and PET-MAD relaxed them, and then, with every mass set to 25 u, melted the middle of the stack at 5000 K, held it at 3200 K for 4.5 ps, cooled it to 1400 K in 9 ps and then to 100 K, and relaxed it. r²SCAN at 500 eV (PAW, Γ point, dipole correction) then relaxed it for up to 12 steps, towards 0.12 eV/Å. Atoms tagged 0 stayed where the potentials put them, and those tagged 2 moved as one body. The undoped stacks' and crystalline oxides' values were calculated beforehand in the DFT code, with the same PAW files. A threshold shift is the vacuum step of a blank, which is the same stack with a layer of HfO₂, less this stack's.", "check_against_measurements": "This method missed its check: for six elements, differences between mean shifts were 0.32 V off, where 0.25 was allowed and predicting no change gives 0.44. That supports a large change's direction, and not its size. The other quantities are unchecked. No measured shift was compared for Mo.", "limits": "There is no silicon channel, gate metal or fixed charge, and the layer was put at the interface by hand. The potentials have no explicit long-range electrostatics. PET-MAD's energies favour large dipoles more than r²SCAN's do, so it probably exaggerates differences between layers. The slab's free faces can set its gap. The melt's height is fixed by an assumed volume for each oxide, which the added thickness mostly repeats.", "note": "This is one small glass. Its step scatters from glass to glass by 0.6 to 1.2 V, depending on the layer, so only the mean of many is a prediction. A state's shares are as the DFT code divides it among the atoms, and another division would give other shares.", "zero_of_the_shifts": "The blank only adds HfO₂ to HfO₂, which should shift nothing, yet its vacuum step lies 0.26 ± 0.05 V from that of the stack with no layer, for an unknown cause. So the zero of these shifts is unsure by about that much, and those from the blank were mostly more negative than the measured ones. This layer's mean shift is negative from the blank and positive from the stack with no layer, so the calculation doesn't show which way it moves a threshold.", "threshold_shift_of_all_cells_V": {"mean": -0.252, "standard_error": 0.083, "cells": 124, "mean_from_the_stack_with_no_layer": 0.008}, "r2SCAN": {"vacuum_step_hafnia_less_silica_eV": -1.483, "slab_gap_eV": 2.575, "highest_filled_state_shares": {"O": 0.95, "Si": 0.0, "Hf": 0.05, "Mo": 0.0}, "lowest_empty_state_shares": {"O": 0.38, "Si": 0.0, "Hf": 0.03, "Mo": 0.58}, "threshold_shift_V": -0.106, "largest_force_left_eV_per_angstrom": 0.119, "dopants": {"Mo": {"effective_coordination_number": 3.97, "oxygen_bond_angstrom": 1.786, "share_of_its_oxygens_on_Si": 0.13, "share_of_its_oxygens_on_Hf": 0.45}}, "Si_O_Si_bridges": 45, "oxygens_on_one_Si": 6, "O_O_bonds": 0}, "structure_from_the_learned_potentials": {"cell_angstrom": [10.5, 10.5, 31.0], "elements": "O Si O O Si O O O O O O O Si Si O O Si Si O O Si O O O O O O Si Si O Si Si O Si Si Si O Si O O O Si Si O O O O O Si Si O O Si Si O O O O O O Si O O O O Si O O O O Si O O O O Hf O O Hf O O O O O O O Hf O O O O O O Hf O O O O Hf O O O Hf Hf O O Hf Hf O O O O O O O O Hf O Hf O Hf Hf O Hf O Hf O Hf O Hf Hf O Hf O O Hf O Hf Hf O O Hf O Hf O O O O O O O Mo O Mo O O O O O O O O Mo O Mo O O O O O O Mo Mo Mo Mo O", "tags": "11101010001001110000010010011111101100010101111100010010000101001011001012222211221111222121212211221211112221111112122212222121211121212221121111111111111111111111111111111111", "positions_angstrom": [[3.965, 5.499, 10.596], [1.62, 7.326, 11.707], [0.087, 1.825, 10.536], [10.174, 3.996, 5.347], [4.909, 2.113, 11.332], [6.128, 1.006, 5.825], [5.961, 1.306, 10.448], [4.032, 7.667, 8.449], [0.287, 7.834, 7.663], [8.171, 8.088, 8.013], [4.167, 0.871, 12.044], [9.475, 1.37, 5.739], [5.433, 10.312, 6.72], [3.361, 4.243, 9.718], [9.785, 8.508, 9.977], [9.23, 10.378, 11.651], [9.619, 8.668, 8.413], [2.504, 10.096, 6.981], [2.319, 4.42, 5.726], [2.261, 8.677, 6.179], [0.765, 8.012, 6.119], [6.909, 7.138, 10.036], [1.303, 0.606, 6.608], [10.314, 9.224, 5.508], [8.319, 7.935, 12.092], [5.412, 8.695, 6.402], [7.575, 3.194, 5.649], [0.741, 4.868, 13.375], [4.693, 9.824, 11.876], [5.668, 3.013, 12.431], [6.804, 7.833, 11.489], [9.084, 1.254, 10.816], [9.958, 4.258, 10.008], [4.936, 7.294, 7.145], [4.271, 6.152, 12.1], [0.488, 3.371, 10.867], [6.409, 2.52, 7.952], [6.594, 1.3, 9.013], [6.242, 6.45, 7.592], [1.89, 3.85, 10.233], [8.523, 5.543, 8.571], [9.582, 8.813, 11.547], [10.264, 0.127, 6.392], [8.177, 1.181, 9.472], [0.321, 3.571, 12.472], [4.458, 9.314, 13.398], [5.712, 6.889, 12.215], [2.474, 9.535, 16.884], [9.132, 2.937, 6.056], [0.816, 5.0, 5.98], [6.099, 10.469, 8.202], [1.924, 7.596, 10.112], [6.217, 2.586, 6.326], [9.75, 4.507, 8.445], [0.995, 5.902, 12.131], [9.269, 3.171, 7.66], [0.504, 5.069, 7.578], [4.152, 6.164, 6.268], [0.719, 6.55, 5.415], [3.842, 9.192, 10.677], [3.755, 4.588, 6.499], [3.092, 7.261, 12.394], [2.544, 9.824, 8.573], [3.454, 4.271, 8.062], [0.51, 8.416, 12.209], [7.463, 6.754, 8.585], [4.182, 2.957, 10.21], [6.219, 9.359, 11.533], [3.888, 0.28, 6.579], [4.923, 3.544, 6.0], [3.07, 8.539, 9.432], [9.679, 10.195, 7.855], [4.373, 9.348, 20.084], [2.716, 2.382, 23.632], [10.49, 2.374, 23.827], [4.12, 7.623, 24.123], [2.748, 0.625, 25.584], [8.0, 0.625, 25.584], [10.19, 7.526, 19.293], [6.658, 7.864, 21.086], [10.484, 5.87, 23.832], [7.994, 4.124, 25.598], [6.708, 0.51, 21.694], [4.046, 0.553, 18.297], [3.791, 2.415, 19.971], [6.341, 0.964, 16.927], [9.367, 4.12, 24.123], [2.744, 4.122, 25.593], [0.309, 0.619, 25.642], [1.288, 3.94, 21.466], [2.707, 5.868, 23.635], [8.396, 7.465, 15.614], [7.957, 5.868, 23.637], [7.806, 6.09, 21.527], [7.967, 2.384, 23.637], [10.49, 9.368, 23.824], [6.087, 5.423, 20.827], [3.827, 7.271, 21.865], [1.458, 2.373, 25.215], [7.997, 7.621, 25.588], [0.904, 6.313, 20.413], [5.555, 7.628, 25.653], [4.888, 7.307, 20.179], [10.283, 4.336, 20.229], [9.447, 2.395, 20.033], [8.99, 5.878, 19.878], [4.12, 4.124, 24.122], [6.709, 2.376, 25.22], [5.236, 9.373, 23.831], [5.95, 8.51, 16.88], [9.225, 0.609, 21.891], [5.658, 6.218, 18.363], [9.051, 7.653, 22.022], [3.875, 4.121, 21.972], [3.51, 5.59, 16.708], [0.305, 7.622, 25.647], [4.973, 4.066, 19.803], [5.56, 0.624, 25.645], [9.372, 7.619, 24.12], [5.553, 4.124, 25.651], [7.941, 9.388, 21.47], [4.126, 0.626, 24.119], [2.745, 7.621, 25.59], [6.704, 5.873, 25.223], [5.241, 2.377, 23.83], [7.953, 2.217, 21.517], [5.233, 5.876, 23.836], [5.151, 0.748, 20.327], [2.714, 9.372, 23.634], [2.536, 5.71, 21.526], [10.489, 0.567, 20.01], [8.837, 4.171, 21.874], [1.456, 9.369, 25.215], [1.391, 9.235, 19.368], [7.966, 9.372, 23.635], [2.669, 2.334, 21.61], [0.302, 4.12, 25.649], [9.377, 0.62, 24.117], [6.707, 9.373, 25.217], [4.07, 0.868, 21.995], [1.384, 0.929, 21.2], [1.453, 5.868, 25.219], [6.378, 2.637, 20.367], [3.761, 4.429, 15.048], [3.8, 7.814, 15.545], [0.746, 4.031, 18.462], [8.391, 2.318, 11.85], [10.206, 5.592, 14.419], [9.461, 9.325, 20.042], [5.771, 5.784, 15.575], [6.895, 10.131, 19.326], [4.959, 6.704, 16.767], [1.943, 4.412, 14.337], [3.0, 9.439, 18.528], [7.142, 1.041, 14.124], [10.493, 2.748, 16.05], [8.667, 5.058, 16.836], [0.097, 7.03, 17.415], [5.133, 3.212, 17.928], [8.624, 10.093, 16.99], [0.888, 1.196, 18.253], [1.844, 9.577, 14.302], [7.27, 2.516, 13.31], [5.055, 2.863, 15.269], [4.898, 1.829, 16.766], [3.61, 5.594, 19.849], [8.203, 7.827, 18.441], [7.832, 3.718, 14.348], [2.767, 2.862, 16.558], [4.257, 5.09, 13.287], [3.972, 0.54, 15.579], [1.128, 2.699, 17.28], [7.392, 9.246, 17.779], [9.52, 6.275, 16.043], [3.403, 9.457, 14.902], [3.668, 7.775, 18.374]]}, "structure_after_r2SCAN": {"cell_angstrom": [10.5, 10.5, 31.0], "elements": "O Si O O Si O O O O O O O Si Si O O Si Si O O Si O O O O O O Si Si O Si Si O Si Si Si O Si O O O Si Si O O O O O Si Si O O Si Si O O O O O O Si O O O O Si O O O O Si O O O O Hf O O Hf O O O O O O O Hf O O O O O O Hf O O O O Hf O O O Hf Hf O O Hf Hf O O O O O O O O Hf O Hf O Hf Hf O Hf O Hf O Hf O Hf Hf O Hf O O Hf O Hf Hf O O Hf O Hf O O O O O O O Mo O Mo O O O O O O O O Mo O Mo O O O O O O Mo Mo Mo Mo O", "tags": "11101010001001110000010010011111101100010101111100010010000101001011001012222211221111222121212211221211112221111112122212222121211121212221121111111111111111111111111111111111", "positions_angstrom": [[3.96, 5.458, 10.584], [1.605, 7.274, 11.682], [0.079, 1.785, 10.499], [10.174, 3.996, 5.347], [4.886, 2.076, 11.319], [6.128, 1.006, 5.825], [5.964, 1.292, 10.451], [4.032, 7.667, 8.449], [0.287, 7.834, 7.663], [8.171, 8.088, 8.013], [4.155, 0.831, 12.034], [9.475, 1.37, 5.739], [5.433, 10.312, 6.72], [3.352, 4.21, 9.706], [9.775, 8.485, 9.974], [9.232, 10.346, 11.647], [9.619, 8.668, 8.413], [2.504, 10.096, 6.981], [2.319, 4.42, 5.726], [2.261, 8.677, 6.179], [0.765, 8.012, 6.119], [6.9, 7.124, 10.037], [1.303, 0.606, 6.608], [10.314, 9.224, 5.508], [8.306, 7.9, 12.096], [5.412, 8.695, 6.402], [7.575, 3.194, 5.649], [0.702, 4.802, 13.344], [4.673, 9.784, 11.879], [5.634, 2.974, 12.427], [6.789, 7.793, 11.499], [9.08, 1.218, 10.807], [9.951, 4.239, 10.006], [4.936, 7.294, 7.145], [4.254, 6.102, 12.088], [0.48, 3.327, 10.835], [6.409, 2.52, 7.952], [6.594, 1.3, 9.013], [6.242, 6.45, 7.592], [1.879, 3.814, 10.21], [8.523, 5.543, 8.571], [9.567, 8.776, 11.543], [10.264, 0.127, 6.392], [8.172, 1.152, 9.467], [0.31, 3.507, 12.438], [4.4, 9.263, 13.391], [5.702, 6.83, 12.215], [2.409, 9.338, 16.799], [9.132, 2.937, 6.056], [0.816, 5.0, 5.98], [6.099, 10.469, 8.202], [1.916, 7.565, 10.093], [6.217, 2.586, 6.326], [9.75, 4.507, 8.445], [0.99, 5.848, 12.12], [9.269, 3.171, 7.66], [0.504, 5.069, 7.578], [4.152, 6.164, 6.268], [0.719, 6.55, 5.415], [3.828, 9.16, 10.675], [3.755, 4.588, 6.499], [3.076, 7.215, 12.372], [2.544, 9.824, 8.573], [3.454, 4.271, 8.062], [0.494, 8.356, 12.187], [7.463, 6.754, 8.585], [4.155, 2.908, 10.192], [6.2, 9.317, 11.554], [3.888, 0.28, 6.579], [4.923, 3.544, 6.0], [3.056, 8.526, 9.422], [9.679, 10.195, 7.855], [4.223, 9.175, 20.0], [2.529, 2.186, 23.537], [10.303, 2.178, 23.731], [3.933, 7.427, 24.027], [2.561, 0.429, 25.488], [7.812, 0.43, 25.488], [10.021, 7.344, 19.223], [6.512, 7.683, 20.992], [10.297, 5.674, 23.736], [7.807, 3.928, 25.502], [6.55, 0.324, 21.623], [3.937, 0.383, 18.224], [3.637, 2.243, 19.882], [6.228, 0.78, 16.836], [9.18, 3.924, 24.027], [2.557, 3.926, 25.497], [0.122, 0.423, 25.546], [1.129, 3.747, 21.325], [2.52, 5.672, 23.54], [8.21, 7.286, 15.544], [7.77, 5.672, 23.541], [7.65, 5.901, 21.43], [7.779, 2.188, 23.541], [10.303, 9.172, 23.728], [5.912, 5.252, 20.77], [3.652, 7.085, 21.772], [1.27, 2.177, 25.119], [7.809, 7.425, 25.492], [0.739, 6.121, 20.312], [5.368, 7.432, 25.557], [4.739, 7.114, 20.112], [10.114, 4.143, 20.104], [9.278, 2.21, 19.929], [8.825, 5.685, 19.778], [3.933, 3.928, 24.026], [6.521, 2.18, 25.124], [5.049, 9.177, 23.735], [5.796, 8.373, 16.837], [9.068, 0.419, 21.794], [5.558, 6.06, 18.315], [8.895, 7.462, 21.921], [3.702, 3.931, 21.887], [3.403, 5.443, 16.67], [0.118, 7.426, 25.552], [4.823, 3.884, 19.721], [5.373, 0.428, 25.549], [9.185, 7.423, 24.024], [5.366, 3.928, 25.555], [7.788, 9.207, 21.375], [3.938, 0.43, 24.023], [2.557, 7.425, 25.494], [6.517, 5.678, 25.127], [5.054, 2.181, 23.734], [7.806, 2.029, 21.424], [5.046, 5.68, 23.74], [5.008, 0.588, 20.257], [2.527, 9.176, 23.538], [2.364, 5.516, 21.425], [10.331, 0.395, 19.873], [8.682, 3.982, 21.779], [1.269, 9.173, 25.119], [1.253, 9.079, 19.252], [7.779, 9.176, 23.539], [2.504, 2.151, 21.509], [0.115, 3.924, 25.553], [9.19, 0.425, 24.021], [6.519, 9.177, 25.121], [3.895, 0.677, 21.898], [1.219, 0.761, 21.061], [1.265, 5.672, 25.123], [6.219, 2.458, 20.307], [3.713, 4.31, 15.003], [3.734, 7.64, 15.451], [0.524, 3.862, 18.312], [8.385, 2.283, 11.839], [10.127, 5.495, 14.362], [9.321, 9.148, 19.953], [5.661, 5.611, 15.529], [6.774, 10.0, 19.257], [4.855, 6.546, 16.722], [1.89, 4.339, 14.321], [2.886, 9.263, 18.465], [7.108, 0.971, 14.071], [10.447, 2.592, 15.837], [8.53, 4.896, 16.77], [-0.078, 6.894, 17.341], [5.031, 3.029, 17.86], [8.516, 9.898, 16.918], [0.707, 1.034, 18.106], [1.756, 9.396, 14.244], [7.241, 2.459, 13.286], [4.957, 2.701, 15.206], [4.787, 1.651, 16.692], [3.454, 5.402, 19.76], [8.017, 7.667, 18.399], [7.803, 3.634, 14.354], [2.666, 2.728, 16.53], [4.196, 5.024, 13.26], [3.816, 0.423, 15.524], [0.991, 2.541, 17.147], [7.255, 9.1, 17.715], [9.363, 6.123, 15.971], [3.303, 9.3, 14.871], [3.532, 7.588, 18.314]]}, "run_times": ["melt and quench of 2 cells with the learned potential PET-MAD, 64 runs (176 atoms): 2,245 to 7,920 s each on 4 vCPUs (AMD EPYC, Intel Xeon).", "r²SCAN relaxation, 128 runs (176 atoms): 134 to 1,519 s each on 16 vCPUs (AMD EPYC, Intel Xeon).", "HSE06 single point, 4 runs (176 atoms): 613 to 1,022 s each on 16 vCPUs (AMD EPYC, Intel Xeon)."]}